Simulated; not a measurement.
{"formula": "GeSiAsP", "space_group": "P3m1", "property": "relaxed structure and formation energy", "method": {"name": "r²SCAN+rVV10", "program": "dft", "known_error": "On layered crystals in our tests, it missed measured formation enthalpies by 0.08 eV per atom and volumes by 1.9% on average. Its competing phases and elements may have used any of our builds. Put on one zero, their energies agreed within 0.13 meV per atom in nine of ten, but about one magnetic run in fifty ended in another state."}, "notes": ["A learned potential took the relaxation's first steps, and DFT finished it. No distortion of lower symmetry was looked for, except any that an order of spins or orbitals brings, so the crystal may be unstable against one.", "The hull is built from a list of measured and predicted phases of these elements, in the same method. Most of those were relaxed by a learned potential and then loosely by DFT, which in a few left the potential's cell as it was.", "Our list of phases has no other structure of this formula, so none was compared."], "caution": "Some of these results are doubtful; see the notes after them.", "structure": {"cell": {"a": 3.648, "c": 7.765}, "sites": [["Ge", "1a", 0, 0, 0], ["Si", "1a", 0, 0, 0.3059], ["As", "1b", "1/3", "2/3", 0.8506], ["P", "1c", "2/3", "1/3", 0.4272]], "relaxed_in": "r²SCAN+rVV10", "before_relaxation": {"source": "a calculated one from the Alexandria database", "space_group": "P3m1", "cell": {"a": 3.674, "c": 8.728}, "sites": [["Ge", "1a", 0, 0, 0], ["Si", "1a", 0, 0, 0.2749], ["As", "1b", "1/3", "2/3", 0.8632], ["P", "1c", "2/3", "1/3", 0.3847]]}}, "values": {"formation_energy_eV_per_atom": -0.061, "energy_above_hull_meV_per_atom": 53, "cohesive_energy_eV_per_atom": 3.93, "band_gap_eV": 0.34, "gap_is_direct": false, "least_direct_gap_eV": 1.4, "density_g_per_cm3": 3.83, "volume_Å3_per_atom": 22.37, "magnetic_order": "none", "dimensions_of_bonding": 2, "is_polar": true, "nearest_neighbours_Å": {"Si–P": 2.31, "Ge–Si": 2.38, "Ge–As": 2.4}, "neighbours": {"Ge": "1 Si at 2.38 Å and 3 As at 2.40 Å [GeSiAs₃ tetrahedron, angles 99 to 119°]", "Si": "3 P at 2.31 Å and 1 Ge at 2.38 Å [SiP₃Ge tetrahedron, angles 104 to 114°]", "As": "3 Ge at 2.40 Å", "P": "3 Si at 2.31 Å"}, "shortest_distances_of_other_pairs_Å": {"Ge–Ge": 3.65, "Si–Si": 3.65}, "lowest_mixture_of_other_formulas": [{"formula": "GeAs", "space_group": "C2/m", "share_of_atoms": 0.5, "formation_energy_eV_per_atom": -0.056, "structure_is_from": "the Materials Project"}, {"formula": "SiP", "space_group": "Cmc2_1", "share_of_atoms": 0.5, "formation_energy_eV_per_atom": -0.172, "structure_is_from": "the Materials Project"}], "energy_above_that_mixture_meV_per_atom": 53}, "notes_on_the_results": {"notes": ["With a gap as narrow as this crystal's, r²SCAN+rVV10 can put the wrong valley lowest, as it does in Ge.", "Through its 3 As, Ge shares corners with 6 Ge (Ge–As–Ge 99°). Through its 3 P, Si shares corners with 6 Si (Si–P–Si 104°).", "The strongest bonds, judged by their lengths, form layers, and the shortest contact between those is As–P at 3.90 Å.", "The formation energy is relative to diamond Ge, diamond Si, grey As and black P (measured enthalpies usually start from red P or else from white P, which lies higher).", "No moments survive from a start with parallel spins.", "The band gap is indirect, from A to L. The least direct gap lies at A.", "In r²SCAN+rVV10, a gap as narrow as this crystal's is often half the real one, or less."]}, "run_times": {"relaxation_and_ground_state": ["The learned potential PET-MAD, first guess at the structure, which DFT may not use (4 atoms): 10 s on 4 vCPUs (AMD EPYC).", "r²SCAN+rVV10 single point (4 atoms, 144 k-points, spin-polarised): 7 s on 4 vCPUs (AMD EPYC).", "r²SCAN+rVV10 relaxation, 3 runs (4 atoms): from 13 s (144 k-points, 8 steps) to 17 s (500 k-points, 6 steps) on 4 vCPUs (AMD EPYC), summing to 44 s.", "r²SCAN+rVV10 single point with band energies, 3 runs (4 atoms, 243 k-points): from 6 s (bands at 9 k-points) to 9 s (bands at 192 k-points) on 4 vCPUs (AMD EPYC), summing to 22 s.", "Together these used 5.5 vCPU-minutes."]}}